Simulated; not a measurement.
{"material": "amorphous Sn₆₄Zr₃₀Zn₆ oxide", "nominal_atomic_percent": {"O": 65.99, "Sn": 21.77, "Zn": 2.04, "Zr": 10.2}, "how_its_cells_were_made": "The learned potential PET-MAD-S 1.6 cooled 6 melts of about 98 atoms (starting temperature 3500 to 4200 K) at 82 to 230 K/ps, with its pressure corrected to DFT's, to 45% of their starting temperature, and then to 300 K in a few ps. VASP, in r²SCAN+rVV10 without spin, then relaxed each glass's atoms and volume at 0 K. Springs kept the hot anions from pairing. So fast a quench leaves more disorder than a real glass has, and the composition may really crystallise or unmix.", "cell": "Number 6 of 6. One cell's values scatter about the glass's.", "atoms_in_the_cell": {"O": 66, "Sn": 22, "Zn": 2, "Zr": 10}, "structure": {"method": "A learned potential's quench, last relaxed in r²SCAN+rVV10 by our DFT code.", "cubic_cell_side_angstrom": 10.82, "positions_angstrom": {"O": [[9.75, 0.03, 7.59], [0.73, 0.31, 9.31], [5.17, 10.79, 2.36], [10.35, 4.98, 6.07], [9.13, 8.13, 4.53], [9.16, 6.4, 2.67], [3.02, 1.5, 3.19], [0.24, 2.66, 7.11], [10.26, 10.78, 0.64], [0.43, 10.72, 5.54], [8.33, 3.33, 1.37], [8.01, 8.25, 6.97], [2.84, 4.52, 3.62], [8.06, 4.3, 3.99], [5.19, 3.02, 1.33], [4.76, 0.37, 10.72], [10.6, 7.88, 0.97], [10.11, 1.46, 3.59], [5.44, 3.54, 4.34], [6.08, 8.9, 3.82], [2.06, 8.87, 10.05], [8.06, 8.44, 0.75], [10.55, 4.49, 3.71], [5.04, 6.42, 9.89], [6.66, 4.13, 9.81], [2.56, 2.86, 0.59], [5.31, 0.92, 5.05], [9.29, 5.32, 0.08], [2.23, 0.31, 0.68], [10.58, 6.42, 8.83], [8.23, 10.24, 2.6], [5.33, 9.07, 6.6], [7.22, 9.77, 9.39], [2.64, 8.28, 1.75], [3.09, 1.63, 6.32], [7.53, 6.91, 9.18], [8.49, 2.34, 5.89], [1.03, 5.45, 1.34], [3.35, 4.21, 6.73], [0.32, 8.34, 6.53], [0.88, 6.98, 4.05], [0.37, 9.71, 2.87], [10.71, 2.68, 1.3], [8.74, 4.22, 8.31], [3.52, 5.76, 1.04], [0.74, 3.83, 9.62], [3.56, 7.28, 4.01], [7.73, 0.7, 0.29], [10.1, 8.84, 9.33], [2.54, 1.77, 8.89], [4.8, 0.75, 8.1], [5.93, 3.58, 7.34], [2.53, 7.17, 6.98], [1.33, 2.41, 4.76], [2.41, 6.38, 9.38], [9.59, 1.94, 9.81], [2.97, 9.79, 4.6], [5.54, 6.53, 7.41], [4.56, 8.9, 9.27], [7.32, 1.78, 3.01], [7.6, 5.47, 6.1], [3.91, 4.18, 9.38], [7.83, 10.4, 5.43], [6.33, 5.41, 1.79], [2.55, 10.08, 7.48], [5.19, 8.51, 1.15]], "Sn": [[6.34, 8.4, 8.24], [9.45, 9.53, 6.11], [1.01, 9.47, 0.95], [2.27, 6.19, 2.8], [8.54, 3.56, 10.15], [6.47, 9.99, 0.52], [4.1, 2.66, 7.9], [2.17, 4.71, 10.64], [6.72, 0.1, 3.9], [6.66, 3.68, 2.66], [9.26, 8.46, 2.48], [0.89, 1.95, 10.51], [7.0, 3.53, 5.62], [3.76, 5.81, 7.89], [5.27, 4.82, 0.25], [9.21, 7.26, 10.27], [1.98, 8.08, 5.27], [3.91, 1.45, 1.4], [7.07, 5.3, 8.05], [10.03, 4.68, 1.84], [4.21, 10.68, 6.32], [4.28, 8.92, 3.01]], "Zn": [[6.87, 8.43, 5.44], [10.65, 4.52, 7.96]], "Zr": [[9.06, 1.31, 1.84], [0.99, 7.84, 8.43], [9.21, 10.7, 9.57], [0.98, 0.89, 7.33], [3.77, 7.7, 10.72], [3.24, 10.66, 9.39], [10.25, 3.03, 5.19], [1.12, 0.62, 3.81], [9.29, 5.97, 4.73], [3.33, 3.01, 4.65]]}}, "density": {"method": "The volume that VASP's r²SCAN+rVV10 gave after the learned potential's quench.", "known_error": "It was 4% from the measured density (root mean square) in 45 oxide glasses and dense films.", "g_per_cm3": 6.18}, "thermal_conductivity": {"method": "Calculated by the harmonic theory of Allen and Feldman, in r²SCAN+rVV10 without spin, by our plane-wave PAW DFT code. That relaxed the cell's atoms again at its volume, to 0.003 eV/Å, and found its force constants by perturbation theory, at 500 eV and Γ. They were interpolated to 4×4×4 wavevectors, with the long-ranged forces of the Born charges. A mode's diffusivity sums its couplings to the others by the heat flux, and we gave that sum's delta function a Gaussian's standard deviation of 1.1 meV, which is four spacings of the lower half of the modes. The modes have Bose–Einstein statistics, and the structure is frozen at every temperature. Anharmonicity, the long free paths of sound waves, any electrons' heat and a film's interfaces are left out.", "known_error": "It usually reads low, and it failed its check on films. For about 55 bulk oxide glasses at room temperature, it gave a median 0.8 of the measured value, and 0.65 to 1.1 for eight in ten. About a quarter of those were measured as diffusivities, which we multiplied by our own heat capacities. For 19 oxide and nitride films the median was 0.8 too, but that range was 0.5 to 1.6, and it predicted the changes between one laboratory's films no better than assuming none. In–Zn and In–Ga–Zn oxides read 0.45 to 0.75, and no oxide of Hf or Zr could be checked. Other temperatures are nearly unchecked, and the cold values can be much lower still, as Si₃N₄'s was at 100 K.", "cautions": ["Some of these results are doubtful; see the notes after them."], "at_300_k_w_per_m_k": 0.875, "along_x_y_and_z_at_300_k_w_per_m_k": [0.832, 0.858, 0.936], "by_temperature_w_per_m_k": {"100 K": 0.435, "150 K": 0.605, "200 K": 0.728, "250 K": 0.814, "300 K": 0.875, "400 K": 0.95, "500 K": 0.992, "600 K": 1.02}, "notes_on_the_results": {"cautions": ["In this cell, the Bragg reflections are near or over our limit for a glass, so there may be some crystalline order."]}}, "dielectric_response": {"method": "Perturbation theory in r²SCAN+rVV10 by our DFT code, on a shifted 2×2×2 mesh, with the ions' part from the harmonic modes at Γ. One soft mode can dominate that part in a cell.", "known_error": "These weren't themselves checked against measurements. In 356 oxide cells both constants were a median 2% above those of a method in VASP, whose static constant erred by about 25% against measured oxides. That one was 1.6 to 1.8 times too high for five of nine films with much La or Zr, and only 0.4 to 0.6 of the four highest measured constants, those of Nb₂O₅, SrTa₂O₆, LaLuO₃ and a bismuth borate.", "electronic_dielectric_constant": 4.37, "static_dielectric_constant": 17.1, "mean_born_charges_e": {"O": -2.22, "Sn": 4.19, "Zn": 2.3, "Zr": 4.97}}, "notes_on_the_results": {"remarks": ["1 of the 6 melts showed Bragg peaks at first, and ended amorphous only when cooled again, faster."]}, "run_times": ["r²SCAN+rVV10 relaxation, perturbation theory with a field and Allen–Feldman sums in our DFT code (100 atoms): 537 s on 16 vCPUs (AMD EPYC)."]}